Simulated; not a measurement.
{"formula": "Cs6AuBr3F2", "space_group": "C2/m", "property": "Bader charges", "method": {"name": "r²SCAN+rVV10, with Bader's analysis of the density", "program": "our DFT code", "known_error": "In our tests on over 100 crystals, our DFT code's and VASP's mean charges of an element differed by 0.01 e in the median, and by about 0.3 e at most, in perchlorates, where our DFT code's match a calculation with all the electrons."}, "notes": ["Sites are numbered by element in the order of the structure's list, and are given only where an element's atoms differ by 0.05 e or more.", "A Bader charge is not an oxidation state: in a salt it's usually smaller, and in an alloy it also counts how the atoms share the space.", "Our own script averages the atoms' charges, and gives any maximum of the density on a bond between two like atoms of a non-metal or metalloid to those atoms.", "The values leave out spin–orbit coupling.", "The remaining notes are on the crystal's structure and ground state.", "In our tests on compounds of Rh, Ir, Pd, Pt or Au with oxygen or a halogen, the gap in r²SCAN+rVV10 was typically 30 to 50% narrower than HSE06's, which may itself be too wide."], "structure": {"cell": {"a": 20.77, "b": 4.768, "c": 9.607, "beta": 103.98}, "sites": [["Cs", "4i", 0.1712, 0, 0.1246], ["Cs", "4i", 0.1777, 0, 0.5627], ["Cs", "4i", 0.4751, 0, 0.7383], ["Au", "2a", 0, 0, 0], ["Br", "2c", 0, 0, 0.5], ["Br", "4i", 0.3432, 0, 0.1654], ["F", "4i", 0.3242, 0, 0.652]], "relaxed_in": "r²SCAN+rVV10", "starting_structure": "a calculated one from the Alexandria database"}, "values": {"mean_charges_e": {"Cs": 0.84, "Au": -0.76, "Br": -0.82, "F": -0.89}, "charges_of_unlike_sites_e": {"Cs1": 0.84, "Cs2": 0.86, "Cs3": 0.81}, "mean_basin_volumes_Å3": {"Cs": 38.6, "Au": 44.5, "Br": 46.6, "F": 20.5}}, "ground_state": {"method": "r²SCAN+rVV10", "program": "our DFT code", "energy_above_hull_meV_per_atom": 89, "magnetic_order": "none"}, "run_times": {"this_property": ["Our DFT code, r²SCAN+rVV10 single point with Bader charges (12 atoms, 96 k-points): 20 s on 16 vCPUs (Intel Xeon)."]}}